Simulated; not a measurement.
{"formula": "RbAlF4", "space_group": "P4/mmm", "property": "Bader charges", "method": {"name": "r²SCAN, with Bader's analysis of the density", "program": "our DFT code", "known_error": "In our tests on over 100 crystals, our DFT code's and VASP's mean charges of an element differed by 0.01 e in the median, and by about 0.3 e at most, in perchlorates, where our DFT code's match a calculation with all the electrons."}, "notes": ["A Bader charge is not an oxidation state: in a salt it's usually smaller, and in an alloy it also counts how the atoms share the space.", "Our own script averages the atoms' charges, and gives any maximum of the density on a bond between two like atoms of a non-metal or metalloid to those atoms.", "The remaining notes are on the crystal's structure and ground state.", "A measured crystal that otherwise matches it is reported with a distortion to a lower symmetry, which the calculated one lacks.", "The gap of a halide in r²SCAN is typically 25 to 35% too narrow, by our tests."], "values": {"mean_charges_e": {"Rb": 0.92, "Al": 2.65, "F": -0.89}, "mean_basin_volumes_Å3": {"Rb": 24.6, "Al": 3.0, "F": 14.1}}, "structure": {"cell": {"a": 3.658, "c": 6.267}, "sites": [["Rb", "1a", 0, 0, 0], ["Al", "1d", 0.5, 0.5, 0.5], ["F", "2e", 0, 0.5, 0.5], ["F", "2h", 0.5, 0.5, 0.2186]], "relaxed_in": "r²SCAN", "starting_structure": "a calculated one from the Materials Project"}, "ground_state": {"method": "r²SCAN", "program": "our DFT code", "energy_above_hull_meV_per_atom": 0, "magnetic_order": "none"}, "run_times": {"this_property": ["Our DFT code, r²SCAN single point with Bader charges (6 atoms, 400 k-points): 3 s on 4 vCPUs (AMD EPYC)."]}}